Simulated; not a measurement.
{"formula": "La6Ag5", "space_group": "Immm", "property": "relaxed structure and formation energy", "method": {"name": "r²SCAN", "program": "dft", "known_error": "On alloys and other crystals with few anions or none in our tests, it missed measured formation enthalpies by 0.05 eV per atom and volumes by 1.5% on average. Its competing phases and elements may have used any of our builds. Put on one zero, their energies agreed within 0.13 meV per atom in nine of ten, but about one magnetic run in fifty ended in another state."}, "notes": ["A learned potential took the relaxation's first steps, and DFT finished it. No distortion of lower symmetry was looked for, except any that an order of spins or orbitals brings, so the crystal may be unstable against one.", "The hull is built from a list of measured and predicted phases of these elements, in the same method. Most of those were relaxed by a learned potential and then loosely by DFT, which in a few left the potential's cell as it was.", "In our tests the cohesive energies of 22 transition metals missed by 0.4 eV per atom on average, and a compound carries its elements' errors in proportion.", "The states at the Fermi level are averaged over about 0.1 eV.", "A label such as La1 counts that element's sites, in the structure's order.", "The formation energy is relative to double hcp La and fcc Ag.", "Our list of phases has no other structure of this formula, so none was compared."], "values": {"formation_energy_eV_per_atom": -0.178, "energy_above_hull_meV_per_atom": 66, "cohesive_energy_eV_per_atom": 3.63, "band_gap_eV": 0.0, "states_at_fermi_level_per_eV_per_atom": 1.11, "unenhanced_sommerfeld_coefficient_mJ_per_K2_per_mol_of_atoms": 2.61, "density_g_per_cm3": 7.05, "volume_Å3_per_atom": 29.4, "magnetic_order": "none", "dimensions_of_bonding": 3, "is_polar": false, "nearest_neighbours_Å": {"La–Ag": 3.22}, "neighbours": {"La1": "6 Ag (2 at 3.29, 2 at 3.34 and 2 at 3.35 Å) and 6 La (4 at 3.69, 1 at 3.76 and 1 at 3.91 Å)", "La2": "7 Ag at 3.22 to 3.29 Å and 6 La at 3.69 to 3.88 Å", "Ag1": "8 La (4 at 3.22 and 4 at 3.29 Å) and 4 Ag at 3.80 Å", "Ag2": "8 La (2 at 3.27, 4 at 3.29 and 2 at 3.35 Å) and 6 Ag (2 at 3.62, 2 at 3.80 and 2 at 3.83 Å)", "Ag3": "8 La (6 at 3.26 and 2 at 3.34 Å) and 2 Ag at 3.62 Å"}, "lowest_mixture_of_other_formulas": [{"formula": "LaAg", "space_group": "Pnma", "share_of_atoms": 0.727, "formation_energy_eV_per_atom": -0.268, "structure_is_by_analogy": true}, {"formula": "La2Ag", "space_group": "Pnma", "share_of_atoms": 0.273, "formation_energy_eV_per_atom": -0.181, "structure_is_by_analogy": true}], "energy_above_that_mixture_meV_per_atom": 66}, "structure": {"cell": {"a": 5.3, "b": 7.667, "c": 15.917}, "sites": [["La", "4g", 0, 0.2549, 0], ["La", "8l", 0, 0.2467, 0.3386], ["Ag", "2b", 0, 0.5, 0.5], ["Ag", "4i", 0, 0, 0.1709], ["Ag", "4j", 0.5, 0, 0.3262]], "relaxed_in": "r²SCAN", "before_relaxation": {"source": "a calculated one from the Alexandria database", "space_group": "Immm", "cell": {"a": 5.343, "b": 7.648, "c": 15.966}, "sites": [["La", "4g", 0, 0.2549, 0], ["La", "8l", 0, 0.2467, 0.3377], ["Ag", "2b", 0, 0.5, 0.5], ["Ag", "4i", 0, 0, 0.1687], ["Ag", "4j", 0.5, 0, 0.3283]]}}, "notes_on_the_results": {"notes": ["No lower state came from starting with parallel or opposed spins. The first, coarse run had moments, which died in the relaxation."]}, "run_times": {"relaxation_and_ground_state": ["The learned potential PET-MAD, first guess at the structure, which DFT may not use (11 atoms): 13 s on 4 vCPUs (AMD EPYC).", "r²SCAN single point, 11 runs (11 atoms): from 9 s (120 k-points, light settings) to 1.9 min (120 k-points, spin-polarised, light settings) on 4 vCPUs, summing to 9.9 min.", "r²SCAN single point, 5 runs: from 18 s (22 atoms, 60 k-points, spin-polarised, light settings) to 46 s (11 atoms, 120 k-points, spin-polarised, light settings) on 16 vCPUs, summing to 2.3 min.", "r²SCAN relaxation, 2 runs (11 atoms, 135 k-points, spin-polarised, 5 steps): 23 to 31 s each on 16 vCPUs (AMD EPYC).", "r²SCAN single point with band energies (11 atoms, 135 k-points, bands at 136 k-points): 43 s on 16 vCPUs (Intel Xeon).", "Together these used 1.7 vCPU-hours."]}}